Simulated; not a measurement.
{"formula": "HgVSbCl6", "space_group": "P312", "property": "electric field gradients and quadrupole couplings", "method": {"name": "r²SCAN+U+rVV10 (U = 1 eV on V)", "program": "dft", "known_error": "These runs use the DFT code's usual PAW data, as the ground state did."}, "notes": ["The gradients are for atoms at rest. Vzz is the tensor's principal value of largest size. A coupling is the size of eQVzz/h, for the isotope's tabulated quadrupole moment Q (Stone, IAEA, INDC(NDS)-0833, 2021).", "Spin–orbit coupling is left out, which can move the gradients at and beside Hg and Sb. In our tests it moved some heavy elements' by next to nothing, and Bi's in Bi₂Se₃ by over half.", "We haven't compared a gradient at Hg with measurement, so the known error doesn't cover it.", "The gradients are those of the magnetic state, whose order, uneven filling of the orbitals or slight distortion can give a site a gradient or an asymmetry that the structure's symmetry forbids. Where it makes a site's atoms differ, the largest is given. An NQR line leaves out the hyperfine field of that order, which would split it.", "The remaining notes are on the crystal's structure and ground state.", "In our tests on five chlorides and bromides, the gap in r²SCAN with a U was up to 1.5 eV too narrow.", "r²SCAN+U+rVV10 can choose the wrong magnetic order, or give one to a crystal that really has none."], "caution": "The crystal's structure or ground state is in some doubt; see the notes after the results.", "values": {"sites": {"Hg": {"Vzz_1e21_V_per_m2": -2.21, "asymmetry": 0.0, "Vzz_axis": "along c", "isotope": "201Hg", "quadrupole_coupling_size_MHz": 20.7, "highest_NQR_line_MHz": 10.3}, "V": {"Vzz_1e21_V_per_m2": 6.99, "asymmetry": 0.0, "isotope": "51V", "quadrupole_coupling_size_MHz": 8.78, "highest_NQR_line_MHz": 1.88}, "Sb": {"Vzz_1e21_V_per_m2": 2.29, "asymmetry": 0.0, "isotope": "121Sb", "quadrupole_coupling_size_MHz": 30.1, "highest_NQR_line_MHz": 9.02}, "Cl": {"Vzz_1e21_V_per_m2": -10.9, "asymmetry": 0.48, "isotope": "35Cl", "quadrupole_coupling_size_MHz": 21.6, "highest_NQR_line_MHz": 11.2}}}, "structure": {"cell": {"a": 6.466, "c": 8.277}, "sites": [["Hg", "1a", 0, 0, 0], ["V", "1d", "1/3", "2/3", 0.5], ["Sb", "1f", "2/3", "1/3", 0.5], ["Cl", "6l", 0.0295, 0.3678, 0.6696]], "relaxed_in": "r²SCAN+U+rVV10 (U = 1 eV on V)", "starting_structure": "a calculated one from the Alexandria database"}, "ground_state": {"method": "r²SCAN+U+rVV10", "program": "dft", "energy_above_hull_meV_per_atom": 150, "magnetic_order": "ferromagnetic", "kind_of_order_is_decided_in_this_method": false}, "notes_on_the_results": {"notes": ["The remaining notes are on the crystal's structure and ground state.", "The crystal's strongest bonds, judged by their lengths, formed layers before its relaxation, and now form a three-dimensional network.", "The magnetic order is undecided, since the lowest states are too close to rank with confidence.", "The electrons with a U may settle in several states, and this is the lowest that a search found in this cell."]}, "run_times": {"this_property": ["r²SCAN+U+rVV10 single point with electric field gradients (9 atoms, 150 k-points, spin-polarised): 48 s on 4 vCPUs (Intel Xeon)."]}}